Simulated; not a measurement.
{"formula": "NbRuPd", "space_group": "Cmcm", "property": "plasma frequency and Fermi velocity", "method": {"name": "r²SCAN", "program": "The DFT code and BoltzTraP2 26.3.1", "known_error": "In our tests on 28 metals, its plasma frequencies missed the measured ones by 13% in the median and were mostly too high, most of all in the magnets Fe and FeSn, at 1.7 and 2.6 times the measured."}, "notes": ["BoltzTraP2 interpolated the bands from 965 irreducible k-points. The sums over the Fermi surface are at 300 K, without spin–orbit coupling. The plasma frequency is Drude's, unscreened. All electrons are taken to have one mean free path λ, which isn't calculated. Correlations that make electrons heavier are left out."], "structure": {"cell": {"a": 3.124, "b": 13.705, "c": 4.311}, "sites": [["Nb", "4c", 0, 0.0948, 0.25], ["Ru", "4c", 0, 0.4324, 0.25], ["Pd", "4c", 0, 0.7616, 0.25]], "relaxed_in": "r²SCAN", "starting_structure": "a calculated one from the Alexandria database"}, "values": {"plasma_frequency_eV": 4.41, "rms_fermi_velocity_1e5_m_per_s": 3.99, "resistivity_times_mean_free_path_1e-16_ohm_m2": 11.4, "lowest_plasma_frequency_eV": 2.62, "highest_plasma_frequency_eV": 5.23, "resistivity_times_mean_free_path_along_best_axis_1e-16_ohm_m2": 8.56, "resistivity_times_mean_free_path_along_worst_axis_1e-16_ohm_m2": 28.3}, "ground_state": {"method": "r²SCAN", "program": "dft", "energy_above_hull_meV_per_atom": 63, "magnetic_order": "none"}, "notes_on_the_results": {"notes": ["The plasma frequency is 5.23 eV along a, 4.92 along c and 2.62 along b, with a root mean square of 4.41. On their own k-mesh, these sums have 0.72 states per eV and atom at the Fermi level.", "The resistivity times λ is 8.56 × 10⁻¹⁶ Ω m² along a, 8.95 along c and 28.3 along b, with a harmonic mean of 11.4."]}, "run_times": {"this_property": ["r²SCAN single point with band energies, 3 runs (6 atoms, 560 k-points): from 15 s (bands at 168 k-points) to 28 s (bands at 320 k-points) on 4 vCPUs (AMD EPYC), summing to 69 s.", "r²SCAN single point with band energies, 2 runs (6 atoms, 560 k-points): 9 s (bands at 390 k-points) and 14 s (bands at 965 k-points) on 16 vCPUs (AMD EPYC).", "BoltzTraP2, band interpolation and Boltzmann transport, 3 runs (6 atoms, 7 bands): from 6 s (168 irreducible k-points) to 11 s (965 irreducible k-points) on 4 vCPUs (AMD EPYC), summing to 23 s.", "Together these used 12 vCPU-minutes."]}}